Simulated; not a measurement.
{"formula": "NaFeF3", "space_group": "Pnma", "property": "lattice thermal conductivity", "of": {"temperature_K": 600}, "method": {"name": "the phonons' Boltzmann equation with three-phonon, four-phonon and isotope scattering but none by spins, and wave-like tunnelling between branches, on forces from r²SCAN+U", "program": "The DFT code, phono3py 4.13 and FourPhonon 1.3, with our own scripts for the force constants", "known_error": "In our tests near 300 K, some in PBEsol, crystals that were too anharmonic for this method or had imaginary modes came out at 0.3 to 4 times the measured value."}, "notes": ["The crystal is taken as perfectly ordered, and any mixing of its elements on one kind of site, as in a solid solution, would usually lower the conductivity, and greatly if their masses differ widely.", "The forces are those of the antiferromagnetic state that was calculated, at 0 K. Heat that the spins carry is left out, and so is their scattering of phonons. That scattering would lower the lattice's part, above all where the spins are disordered. In our test at 300 K, MnF₂, MnO and MnTe, and NiO and Fe₂O₃ with a U, came out at 0.7 to 1.4 times their measured conductivities, but Cr₂O₃ at 3.4 times.", "An element's sites are numbered in the order in which the structure lists them.", "Wavevectors q are in the reciprocal axes of the conventional cell.", "The remaining notes are on the crystal's structure and ground state.", "In our tests on five chlorides and bromides, the gap in r²SCAN with a U was up to 1.5 eV too narrow. We have tested no fluoride, whose gap may be several eV too narrow.", "r²SCAN+U can choose the wrong magnetic order, or give one to a crystal that really has none."], "caution": "Some of these results are doubtful; see the notes after them.", "values": {"conductivity_W_per_m_K": null}, "structure": {"cell": {"a": 5.639, "b": 7.923, "c": 5.427}, "sites": [["Na", "4c", 0.0581, 0.25, 0.4831], ["Fe", "4a", 0, 0, 0], ["F", "4c", 0.4443, 0.25, 0.6193], ["F", "8d", 0.2069, 0.5636, 0.6868]], "relaxed_in": "r²SCAN+U (U = 2.5 eV on Fe)", "starting_structure": "a calculated one from the Materials Project"}, "ground_state": {"method": "r²SCAN+U", "program": "dft", "energy_above_hull_meV_per_atom": 0, "magnetic_order": "antiferromagnetic"}, "notes_on_the_results": {"notes": ["Those differ slightly, which adds to the error of any difference between the runs, and can by itself fail a check.", "The conductivity isn't settled, since in displacements as large as thermal motion's at 600 K the cubic forces are 38.0% of the harmonic ones, and we trust force constants of the lattice at rest only up to 30%. The fitted force constants give no imaginary phonon.", "Its phonons' widths are on average 21.8% of their frequencies, counting none as over 100%, where we trust this perturbation theory only up to 8%. Without four-phonon scattering, whose calculated rates are unsure once they are so high, the mean width would be 11.4%. The solution itself came to 1.31 W/(m K), as a mean over directions. That and the figures below may be far off, and count as no values. In our tests, crystals that were too anharmonic mostly came out at 0.4 to 0.9 times their measured conductivities, but CuI at 4 times. The force constants were fitted to the forces in 70 randomly displaced supercells, with Born charges found by perturbation theory with PBEsol+U, on the crystal as relaxed in that, with a U of 3.5 eV on Fe.", "By direction, the solution came to 1.38 W/(m K) along a, 1.32 along b and 1.22 along c.", "The heat capacity is 3.31 MJ/(m³ K). In displacements as large as classical thermal motion's, the cubic forces are 38% of the harmonic ones. The strongest bonds set that figure, which says little of a loosely held atom. Over all the modes, most of which carry little heat, the phonons' widths are on average 21.8% of their frequencies, and would be 11.4% without four-phonon scattering. Four-phonon collisions make 29% of the scattering of those that carry the heat.", "Half of the heat is carried by phonons below 63 cm⁻¹, and nine tenths below 348, in a spectrum that reaches 533. Half is carried by free paths of over 1.1 nm, in modes that hold 1.6% of the heat capacity. Half is carried by phonons that are faster than 2.3 km/s, and half by those that live longer than 0.45 ps. These medians follow whichever modes still carry the heat, so more scattering can raise them.", "By frequency, in steps of 50 cm⁻¹ from zero, the shares of the heat are 37, 21, 8, 8, 5, 3, 7, 4 and 4%, with 3% above 450. By branch, counted from the lowest at each wavevector, the first 6 carry 16, 19, 20, 1, 1 and 1%, and the other 54 together 43%.", "These are the 8 modes with the largest shares of the heat on this mesh of 315 wavevectors, each with its number of equivalent wavevectors, its frequency, speed and lifetime, and their joint share: branch 3 at q = (0, 1/5, 0), ×2, 45 cm⁻¹, 5.1 km/s, 3.1 ps, 3.8%; branch 3 at q = (1/7, 0, 0), ×2, 49 cm⁻¹, 5.7 km/s, 2.3 ps, 3.4%; branch 3 at q = (0, 0, 1/9), ×2, 35 cm⁻¹, 5.0 km/s, 3.4 ps, 3.0%; branch 2 at q = (0, 1/5, 0), ×2, 20 cm⁻¹, 2.4 km/s, 10 ps, 2.7%; branch 3 at q = (1/7, 1/5, 0), ×4, 63 cm⁻¹, 5.0 km/s, 1.4 ps, 2.7%; branch 3 at q = (0, 1/5, 1/9), ×4, 53 cm⁻¹, 4.6 km/s, 1.7 ps, 2.6%; branch 3 at q = (1/7, 0, 1/9), ×4, 62 cm⁻¹, 5.5 km/s, 0.90 ps, 2.0%; branch 2 at q = (1/7, 1/5, 1/9), ×8, 39 cm⁻¹, 2.6 km/s, 1.8 ps, 1.7%. The modes nearest Γ also stand for the longer waves that the mesh misses, so their shares, and those of the lowest frequencies, depend on the mesh. The four-phonon rates are sampled at random, so the lifetime and share of a mode that is scattered mostly that way can be far off.", "It would be 19% higher without four-phonon scattering, the same with one isotope of each element, and the same by relaxation times, which treat every collision as resisting the flow. Tunnelling between modes gives 64% of it, or 0.84 W/(m K), which is left out of the shares of the heat above. Our own correction for the longest sound waves, which phono3py's mesh samples poorly, gives 5% of the conductivity. In grains of 100 nm, whose walls scatter every phonon, it is 1.28 W/(m K), or 98% as much. That includes 0.84 W/(m K) of tunnelling, which was calculated again with the walls' scattering added to the modes' widths. Of the heat in those grains, tunnelling aside, half is carried below 69 cm⁻¹ and nine tenths below 361, and the lowest three branches carry 52%. With tunnelling, the conductivity within such a grain is 1.36 W/(m K) along a, 1.29 along b and 1.20 along c. Tunnelling isn't calculated again for the mean values without four-phonon scattering and with one isotope of each element, but is held at 0.84 W/(m K).", "By the fitted force constants, the lowest optical mode at Γ is 68 cm⁻¹, with 59% of its kinetic energy on F (58% on F2), 27% on Fe and 14% on Na; and the lowest mode of the waves that double the cell, at q = (0, 1/2, 0), is 49 cm⁻¹, moving the atoms mostly along c, with 45% of its kinetic energy on F (33% on F2 and 12% on F1), 39% on Fe and 16% on Na. A mode can be low because its atoms are heavy, so these shares needn't show which atom is held most loosely.", "At 600 K its phonons are strongly damped. Heat then also shifts their frequencies, which is left out, and can change the value by a third or more.", "A separate calculation of its harmonic spectrum, by frozen waves, found no imaginary mode at its own wavevectors."]}, "run_times": {"this_property": ["Drawing of randomly displaced supercells: 2 s on 4 vCPUs (Intel Xeon).", "r²SCAN+U single point, 69 runs (spin-polarised): from 1.9 min (60 atoms, 6 k-points) to 79 min (100 atoms, 6 k-points) on 4 vCPUs, summing to 8.6 h.", "r²SCAN+U single point, 2 runs (spin-polarised): 70 s (60 atoms, 2×2×2 k-mesh) and 3.0 min (100 atoms, 4 k-points) on 16 vCPUs (AMD EPYC).", "r²SCAN+U single point (100 atoms, 6 k-points, spin-polarised): 13 s on one H100 GPU.", "r²SCAN+U single point, with its SCF unconverged (60 atoms, 2×2×2 k-mesh, spin-polarised): 16 min on 4 vCPUs (AMD EPYC 9R45).", "r²SCAN+U single point, with its SCF unconverged (100 atoms, 4 k-points, spin-polarised): 9.8 min on 16 vCPUs (AMD EPYC).", "r²SCAN+U single point, 2 runs (spin-polarised): 88 s (60 atoms, 2×2×2 k-mesh) and 1.7 min (100 atoms, 4 k-points) on one H100 GPU.", "PBEsol+U single point, 5 runs (20 atoms, spin-polarised): from 6 s to 33 s (both of those: 24 k-points, light settings) on 4 vCPUs, summing to 1.8 min.", "PBEsol+U search for the lowest filling of the orbitals, 2 runs (20 atoms, 18 k-points, spin-polarised, light settings): 12 to 74 s each on 4 vCPUs (Intel Xeon 6975P-C).", "PBEsol+U relaxation (20 atoms, 36 k-points, spin-polarised, 7 steps): 38 s on 4 vCPUs (AMD EPYC).", "PBEsol+U single point with band energies (20 atoms, 150 k-points, bands at 91 k-points, spin-polarised): 19 s on 16 vCPUs (AMD EPYC).", "PBEsol+U single point with band energies (20 atoms, 150 k-points, bands at 5 k-points, spin-polarised): 38 s on 4 vCPUs (Intel Xeon 6975P-C).", "PBEsol+U DFPT permittivity and Born charges with their ground state (20 atoms, 72 k-points, further k-points of its own for the field's response, spin-polarised): 7.8 min on 4 vCPUs (Intel Xeon 6975P-C).", "phono3py and FourPhonon, phonon Boltzmann transport with three-phonon scattering and randomly sampled four-phonon processes, after a fit of force constants to given forces (20 atoms, 315 three-phonon q-points): 5.7 min on 16 vCPUs (AMD EPYC).", "Together these used 41 vCPU-hours and 3.4 min of an H100."]}}